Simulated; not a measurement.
{"formula": "Ca3RhN3", "space_group": "P6_3/m", "property": "Bader charges", "method": {"name": "r²SCAN, with Bader's analysis of the density", "program": "our DFT code", "known_error": "In our tests on over 100 crystals, our DFT code's and VASP's mean charges of an element differed by 0.01 e in the median, and by about 0.3 e at most, in perchlorates, where our DFT code's match a calculation with all the electrons."}, "notes": ["A Bader charge is not an oxidation state: in a salt it's usually smaller, and in an alloy it also counts how the atoms share the space.", "Our own script averages the atoms' charges, and gives any maximum of the density on a bond between two like atoms of a non-metal or metalloid to those atoms.", "Electrons between the atoms, as in an electride, count as an atom's unless the density has a maximum there."], "caution": "The crystal's structure or ground state is in some doubt; see the notes after the results.", "values": {"mean_charges_e": {"Ca": 1.44, "Rh": 0.29, "N": -1.54}, "mean_basin_volumes_Å3": {"Ca": 13.2, "Rh": 20.2, "N": 17.9}}, "structure": {"cell": {"a": 7.286, "c": 4.945}, "sites": [["Ca", "6h", 0.3617, 0.0962, 0.25], ["Rh", "2c", "1/3", "2/3", 0.25], ["N", "6h", 0.1006, 0.7153, 0.25]], "relaxed_in": "r²SCAN", "starting_structure": "a calculated one from the Materials Project"}, "ground_state": {"method": "r²SCAN", "program": "our DFT code", "energy_above_hull_meV_per_atom": 53, "magnetic_order": "none"}, "notes_on_the_results": {"notes": ["The remaining notes are on the crystal's structure and ground state.", "Another structure of this formula, one from OQMD in space group Cmcm, lies 42 meV per atom below the crystal."]}, "run_times": {"this_property": ["Our DFT code, r²SCAN single point with Bader charges (14 atoms, 490 k-points): 10 s on 16 vCPUs (AMD EPYC)."]}}